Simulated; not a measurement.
{"formula": "ErPSe4", "space_group": "P-1", "property": "refractive index and optical absorption", "method": {"name": "r²SCAN+rVV10 by independent particles, moved to HSE06's gap, without excitons, local fields, phonons or spin–orbit coupling", "program": "our DFT code", "known_error": "We have no test with 4f electrons held in the core, and in our tests on 54 other crystals with direct gaps over 1.2 eV, it missed the refractive index measured below the gap by 3% on average."}, "notes": ["Local fields would lower the index and the absorption most for light polarised perpendicular to its layers. In our tests on four layered semiconductors, that index less the one within the layers was 0.2 to 0.6 too high, so a large birefringence may be half the real one, and a small one many times too small or of the wrong sign. The 4f electrons of Er are held in the core, so every transition from or to them is missing, and the real crystal can absorb light below these onsets.", "The onsets share the error of HSE06's gap. In our tests on six semiconductors with 4f electrons in the core, HSE06's gap was narrower than the measured one, mostly an edge of absorption, by 0.35 eV on average and by up to 0.6.", "Coordinates of k are in the reciprocal axes of the conventional cell.", "The remaining notes are on the crystal's structure and ground state.", "Er is calculated as trivalent, with its 4f electrons held in the core, so their moment and levels are left out. Its PAW file is pslibrary's, regenerated with an added f projector that was set by agreement with VASP.", "The gap in r²SCAN+rVV10 is typically 20 to 30% too narrow, by our tests."], "caution": "Some of these results are doubtful; see the notes after them.", "structure": {"cell": {"a": 6.627, "b": 6.841, "c": 7.102, "alpha": 85.43, "beta": 87.99, "gamma": 82.76}, "sites": [["Er", "2i", 0.2065, 0.2037, 0.0642], ["P", "2i", 0.3063, 0.7639, 0.7992], ["Se", "2i", 0.0826, 0.0305, 0.7366], ["Se", "2i", 0.112, 0.5276, 0.7633], ["Se", "2i", 0.3903, 0.7716, 0.0995], ["Se", "2i", 0.425, 0.258, 0.3836]], "relaxed_in": "r²SCAN+rVV10", "starting_structure": "a calculated one from the Open Quantum Materials Database"}, "values": {"refractive_index_at_long_wavelengths": 2.54, "electronic_permittivity": 6.48, "refractive_index_at_589_nm": 2.77, "refractive_index_at_589_nm_by_polarisation": {"at 22° from c": 2.63, "at 17° from b": 2.77, "nearly perpendicular to the bc plane": 2.91}, "birefringence_at_long_wavelengths": 0.22, "birefringence_at_589_nm": 0.28, "abbe_number": null, "onset_of_direct_absorption_at_1_per_μm_eV": 2.39, "onset_above_band_gap_eV": 0.44, "onset_of_direct_absorption_at_10_per_μm_eV": 3.15, "direct_absorption_at_589_nm_per_μm": 0.61, "efficiency_of_an_ideal_solar_cell_0.5_μm_thick_by_direct_absorption_percent": 15.0}, "ground_state": {"method": "r²SCAN+rVV10", "program": "our DFT code", "energy_above_hull_meV_per_atom": 0, "magnetic_order_without_4f_moments": "none"}, "notes_on_the_results": {"notes": ["Every transition is moved up by 0.53 eV, which makes the least direct gap 2.03 eV, as in HSE06. The band gap in HSE06 is 1.95 eV, and without phonons nothing is absorbed between the two.", "The transition across r²SCAN+rVV10's least direct gap, at a point near k = (0.08, 0.01, 0.36), is weak: its Kane energy 2|p|²/m is 0.11 eV, as a mean over polarisations. The first transition at that point whose mean Kane energy is 1 eV or more lies 2.31 eV higher.", "Direct absorption that is under 1 per μm, but can still matter in a thick piece, begins at the least direct gap of 2.03 eV.", "Some polarisation reaches 1 per μm at 2.06 eV, and at 2.60 eV all of them do, a spread of 0.54 eV. The first polarisation lies at 50° from b and the last at 33° from c, 88° apart. In between, the strongest absorption falls back to 1.7 per μm, at 2.32 eV.", "Up to 9 eV, the mean ε₂, smoothed by 0.1 eV, has peaks of 8.3 at 4.7 eV and 9.4 at 6.8 eV.", "Light of 589 nm lies above the direct gap, so the index there is the real part of a complex one, which we haven't tested and which can change fast with the wavelength. The mean index rises by 0.2114 from 656 to 486 nm, for an Abbe number of 8.4, which doesn't count, since the crystal absorbs at or near those wavelengths.", "Sunlight (AM1.5G) offers 15.6 mA/cm² above the band gap of 1.95 eV, of which a film 500 nm thick on a mirror, with no reflection at its front, absorbs 9.9 by direct transitions. With only the radiative loss of a perfect absorber with that gap, a film's efficiency would be 15.0%."]}, "run_times": {"this_property": ["Our DFT code, HSE06 single point with band energies (12 atoms, 48 k-points, bands at 7 k-points): 4.9 min on 32 vCPUs (Intel Xeon).", "Our DFT code, r²SCAN+rVV10 single point with independent-particle optics (12 atoms, 60 k-points, 148 bands, k·p interpolation between the k-points): 60 s on 16 vCPUs (Intel Xeon).", "Our DFT code, r²SCAN+rVV10 single point with independent-particle optics (12 atoms, 60 k-points, 1 k-point for the optics, 32 empty bands): 27 s on 16 vCPUs (Intel Xeon).", "Together these used 3.0 vCPU-hours."]}}